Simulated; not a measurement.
{"formula": "RbCdUBr6", "space_group": "P-31c", "property": "electric field gradients and quadrupole couplings", "method": {"name": "r²SCAN+U (U = 1 eV on uranium)", "program": "dft", "known_error": "In our tests on 74 crystals, none a known magnet or with a U, 83 quadrupole couplings lay typically 10% from the measured ones, but small ones can be far off, and in four salts with nearly degenerate d orbitals Fe's Mössbauer splittings were mostly 1.6 to 3 times too large."}, "notes": ["The gradients are for atoms at rest. Vzz is the tensor's principal value of largest size. A coupling is the size of eQVzz/h, for the isotope's tabulated quadrupole moment Q (Stone, IAEA, INDC(NDS)-0833, 2021).", "Spin–orbit coupling is left out, which can move the gradients at and beside U. In our tests it moved some heavy elements' by next to nothing, and Bi's in Bi₂Se₃ by over half.", "The gradients are those of the magnetic state, whose order, uneven filling of the orbitals or slight distortion can give a site a gradient or an asymmetry that the structure's symmetry forbids. Where it makes a site's atoms differ, the largest is given. An NQR line leaves out the hyperfine field of that order, which would split it.", "The remaining notes are on the crystal's structure and ground state.", "The ground state's moments on uranium are the spins alone, without the orbital moments that spin–orbit coupling brings. The real moments on uranium, and their order, may be quite different, or they may vanish.", "In our tests on UO₂, CeO₂ and CeF₃, the gap in r²SCAN+U was about 1 to 3 eV too narrow (against the measured gaps in Chen and Kaltsoyannis, J. Phys. Chem. C 126, 11426, 2022; Lukens et al., Chemical Science, 2023; and Itoh et al., Journal of Luminescence, 2009).", "With spin–orbit coupling a gap in r²SCAN+U is usually too narrow, so it needn't be nearer the real one than the gap without.", "r²SCAN+U can choose the wrong magnetic order, or give one to a crystal that really has none."], "caution": "Some of these results are doubtful; see the notes after them.", "values": {"sites": {"Rb": {"Vzz_1e21_V_per_m2": -0.97, "asymmetry": 0.0, "isotope": "87Rb", "quadrupole_coupling_size_MHz": 3.13, "highest_NQR_line_MHz": 1.57}, "Cd": {"Vzz_1e21_V_per_m2": -0.73, "asymmetry": 0.0}, "U": {"Vzz_1e21_V_per_m2": null}, "Br": {"Vzz_1e21_V_per_m2": -11.8, "asymmetry": 0.84, "Vzz_axis": "at 90° to its shortest bond (to Cd)", "isotope": "79Br", "quadrupole_coupling_size_MHz": 87.9, "highest_NQR_line_MHz": 48.9}}}, "structure": {"cell": {"a": 7.409, "c": 14.968}, "sites": [["Rb", "2b", 0, 0, 0], ["Cd", "2c", "1/3", "2/3", 0.25], ["U", "2d", "2/3", "1/3", 0.25], ["Br", "12i", 0.0138, 0.3772, 0.14]], "relaxed_in": "r²SCAN+U (U = 1 eV on uranium)", "starting_structure": "a calculated one from the Alexandria database"}, "ground_state": {"method": "r²SCAN+U", "program": "dft", "energy_above_hull_meV_per_atom": 33, "magnetic_order": "ferromagnetic", "kind_of_order_is_decided_in_this_method": false}, "notes_on_the_results": {"notes": ["In 10²¹ V/m², Vzz comes out as +2.04 (asymmetry 0.00) at U. That isn't given as a value, since the f shell may be partly filled, and this calculation can't be relied on for which of its orbitals are filled.", "By Löwdin's projections, Br's p orbital along the axis of Vzz holds 1.91 electrons, and the two across it 1.81 each on average. These counts move charge from anions to cations, so they compare only between sites with like neighbours, and to about 0.03 electron. In our tests an imbalance of under 0.2 electron followed the gradient poorly.", "Where the asymmetry is near 1, Vzz's sign and axis say little.", "The remaining notes are on the crystal's structure and ground state.", "The magnetic order is undecided, since the lowest states are too close to rank with confidence. The spins lie 7.4 Å or more apart and hardly couple, so they would be paramagnetic at all but the lowest temperatures.", "The electrons with a U may settle in several states, and this is the lowest that a search found in this cell."]}, "run_times": {"this_property": ["r²SCAN+U single point with electric field gradients (18 atoms, 75 k-points, spin-polarised): 61 s on 16 vCPUs (Intel Xeon).", "r²SCAN+U single point (18 atoms, 75 k-points, spin-polarised): 49 s on 16 vCPUs (Intel Xeon).", "Together these used 29 vCPU-minutes."]}}